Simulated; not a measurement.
{"formula": "Ca3La3Ge4", "space_group": "Amm2", "property": "orbital make-up of the electronic states", "method": {"name": "r²SCAN, with Löwdin's projections of the states", "program": "our DFT code", "known_error": "In our tests on 61 crystals, our DFT code and VASP agreed within 0.05 eV on a centre and 1 point on a share nine times in ten, but another choice of orbitals often changes a share by 10 to 60% of itself, and typically moves a centre by 0.1 eV, or by 0.3 for an early metal's d and 0.7 for a metal's p."}, "notes": ["Our DFT code projects the states on free atoms' orbitals, made orthogonal by Löwdin's method, and our own script averages over energy, so counts and shares are approximate.", "A shell's centre is the mean energy of the middle 80% of its filled states, over all its element's atoms, and its marks are the means around their 10% and 90% points. Its count includes its share of the bonds, so a formally empty shell has one too.", "Energies are from the Fermi level, and states are counted down to −12 eV, or −17 for La 5d, Ge 4s and Ge 4p. A shell may have gaps between its marks, so its centre is a mean and needn't be a level. Weight in a distant band can pull a mark far out, and the centre too.", "Densities of states are of both spins, and are converged to about 5%, except beside narrow peaks and in dips. Those at the Fermi level are averaged over about 0.1 eV, so beside a steep edge they take in its tail.", "The rest of the states lies in shells that aren't named, such as most elements' outer s, or in no orbital, as between the atoms. Most metals' empty p shells aren't projected on, so their neighbours' counts and shares take in part of that weight.", "The empty d shell of Ca is projected on for the shares, and not for the counts.", "The d shells of Ca and La are wide enough to take in part of the neighbours' states, so their weight in the filled states and at the Fermi level can be too high.", "The f shell of La is empty in the free atom, so its count is mixed in from other states, and its weight in the filled states and at the Fermi level depends much on the projection."], "structure": {"cell": {"a": 4.557, "b": 11.047, "c": 11.081}, "sites": [["Ca", "2a", 0, 0, 0], ["Ca", "4e", 0.5, 0.2471, 0.0748], ["La", "2a", 0, 0, 0.6534], ["La", "4d", 0, 0.176, 0.3252], ["Ge", "2b", 0.5, 0, 0.2105], ["Ge", "2b", 0.5, 0, 0.442], ["Ge", "4e", 0.5, 0.1165, 0.8249]], "relaxed_in": "r²SCAN", "starting_structure": "a calculated one from the Alexandria database"}, "values": {"filled_shells": {"La 5d": {"electrons_per_atom": 2.3, "centre_eV": -1.49, "lower_mark_eV": -5.9, "upper_mark_eV": -0.3}, "La 4f": {"electrons_per_atom": 0.1, "centre_eV": -1.05, "lower_mark_eV": -3.9, "upper_mark_eV": -0.2}, "Ge 4s": {"electrons_per_atom": 1.5, "centre_eV": -7.87, "lower_mark_eV": -9.2, "upper_mark_eV": -5.8}, "Ge 4p": {"electrons_per_atom": 3.3, "centre_eV": -1.72, "lower_mark_eV": -3.8, "upper_mark_eV": -0.5}}, "states_at_the_fermi_level_per_eV_per_atom": 0.39, "mean_states_per_eV_per_atom_in_ranges_from_the_fermi_level": {"−1.5 to 0 eV": 0.79, "−0.3 to 0 eV": 0.58, "0 to 0.3 eV": 0.32, "0 to 1.5 eV": 0.6}, "shares_at_the_fermi_level_percent": {"La 5d": 41, "Ca 3d": 22, "Ge 4p": 16, "La 4f": 4, "the rest": 17}, "states_at_the_fermi_level_per_eV_per_atom_of_its_element": {"Ca 3d": 0.29, "La 5d": 0.53, "La 4f": 0.047, "Ge 4s": 0.004, "Ge 4p": 0.15}}, "ground_state": {"method": "r²SCAN", "program": "our DFT code", "energy_above_hull_meV_per_atom": 34, "magnetic_order": "none"}, "notes_on_the_results": {"notes": ["Within 1.5 eV of the Fermi level the density of states, per eV and atom and averaged over about 0.1 eV, is highest (1.13) at +1.40 eV. Within 1.5 eV of the Fermi level it is lowest (0.22) at +0.50 eV."]}, "run_times": {"this_property": ["Our DFT code, r²SCAN single point with density of states, 2 runs (10 atoms, 200 k-points, 1,215-point k-mesh for the density of states): 56 to 57 s each on 16 vCPUs (AMD EPYC).", "Of these, the runs added for the analysis of the shells (methods run: r²SCAN) used 15 vCPU-minutes.", "Of these, the runs added for the analysis of the Fermi level (methods run: r²SCAN) used 15 vCPU-minutes.", "A calculation may also rest on runs that weren't added for it."]}}